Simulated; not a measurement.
{"formula": "CeBiPuO2", "space_group": "I4mm", "property": "relaxed structure and formation energy", "method": {"name": "r²SCAN", "program": "dft", "known_error": "On compounds of Pa to Cm in our tests, with or without rVV10, it missed over 50 measured formation enthalpies by 0.07 to 0.08 eV per atom and 147 volumes by 2.2% on average."}, "notes": ["A learned potential took the relaxation's first steps, and DFT finished it. No distortion of lower symmetry was looked for, except any that an order of spins or orbitals brings, so the crystal may be unstable against one.", "The values with spin–orbit coupling rest on a further run, with no atom moved and the spins started along c. All the others leave it out. With Pa to Cm we haven't tested the coupling's effect on the formation energy against measurement, and it can differ much between functionals and between programs.", "The hull is built from a list of measured and predicted phases of these elements, in the same method. Most of those were relaxed by a learned potential and then loosely by DFT, which in a few left the potential's cell as it was.", "In our tests the cohesive energies of Th to Cm missed by up to 1 eV per atom.", "Without spin–orbit coupling, which lowers free atoms of Tl, Pb, Bi and Po, the cohesive energy is too high.", "The density takes Pu's mass number as 244.", "The states at the Fermi level are averaged over about 0.1 eV.", "Our list of phases has no other structure of this formula, so none was compared.", "r²SCAN leaves the 4f electron of trivalent Ce at the Fermi level, which can make an insulator a metal. A partly filled 4f shell has several states in r²SCAN, and a calculation can end in one that is up to 0.1 eV per atom above the lowest.", "A partly filled 5f shell has several states in r²SCAN, and a calculation can end in one that is up to 0.1 eV per atom above the lowest, with another gap and another ranking of the magnetic orders. In our tests, r²SCAN's volumes for metals with moments on plutonium ran from 6% too small to 10% too large.", "The moments on plutonium are the spins alone, without the orbital moment, which opposes the spin and is usually as large or larger. The real moments on plutonium, and their order, may be quite different, and in many such metals they vanish. With five 5f electrons plutonium's real moment is about 1 μB at most, and with six it is zero, so a larger spin here doesn't mean a larger real moment.", "Plutonium has no stable isotope, so this crystal is radioactive.", "DFT can miss strong correlation in the 5f bands of plutonium, so the real states at the Fermi level may be quite different.", "Without a U, r²SCAN can turn an insulating oxide or halide with moments into a metal.", "r²SCAN can give a metal moments that are too large, or that the real one lacks, and can choose the wrong order.", "The moment on Ce is the spin alone, without the orbital moment, which opposes the spin and is usually larger."], "caution": "Some of these results are doubtful; see the notes after them.", "structure": {"cell": {"a": 3.986, "c": 13.412}, "sites": [["Ce", "2a", 0, 0, 0], ["Bi", "2a", 0, 0, 0.3366], ["Pu", "2a", 0, 0, 0.6797], ["O", "4b", 0, 0.5, 0.0898]], "relaxed_in": "r²SCAN", "before_relaxation": {"source": "a calculated one from the Alexandria database", "space_group": "I4mm", "cell": {"a": 3.977, "c": 13.262}, "sites": [["Ce", "2a", 0, 0, 0], ["Bi", "2a", 0, 0, 0.3353], ["Pu", "2a", 0, 0, 0.6791], ["O", "4b", 0, 0.5, 0.0876]]}}, "values": {"formation_energy_eV_per_atom": -2.736, "energy_above_hull_meV_per_atom": 0, "cohesive_energy_eV_per_atom": 5.77, "band_gap_eV": 0.0, "states_at_fermi_level_per_eV_per_atom": 0.89, "unenhanced_sommerfeld_coefficient_mJ_per_K2_per_mol_of_atoms": 2.1, "density_g_per_cm3": 9.74, "volume_Å3_per_atom": 21.31, "magnetic_order": "ferromagnetic", "kind_of_order_is_decided_in_this_method": false, "net_moment_μB_per_formula_unit": 5.74, "formation_energy_with_spin_orbit_eV_per_atom": -2.74, "band_gap_with_spin_orbit_eV": 0.0, "states_at_fermi_level_with_spin_orbit_per_eV_per_atom": 0.75, "dimensions_of_bonding": 3, "is_polar": true, "nearest_neighbours_Å": {"Ce–O": 2.33, "Pu–O": 2.33, "Bi–Pu": 3.52}, "neighbours": {"Ce": "4 O at 2.33 Å, 4 Bi at 3.57 Å and 4 Pu at 3.71 Å", "Bi": "4 Pu at 3.52 Å and 4 Ce at 3.57 Å", "Pu": "4 O at 2.33 Å, 4 Bi at 3.52 Å and 4 Ce at 3.71 Å", "O": "2 Ce at 2.33 Å and 2 Pu at 2.33 Å"}, "shortest_distances_of_other_pairs_Å": {"Ce–Ce": 3.99, "Bi–Bi": 3.99, "Pu–Pu": 3.99}, "lowest_mixture_of_other_formulas": [{"formula": "Ce2BiO2", "space_group": "I4/mmm", "share_of_atoms": 0.5, "formation_energy_eV_per_atom": -2.866, "structure_is_from": "the Materials Project"}, {"formula": "BiPu2O2", "space_group": "I4/mmm", "share_of_atoms": 0.5, "formation_energy_eV_per_atom": -2.582, "structure_is_by_analogy": true}], "energy_above_that_mixture_meV_per_atom": -12}, "notes_on_the_results": {"notes": ["Through its 4 O, Ce shares edges with 4 Pu, and corners with 4 Ce (Ce–O–Ce 118°). Through its 4 O, Pu shares edges with 4 Ce, and corners with 4 Pu (Pu–O–Pu 118°). That count leaves out Bi.", "The formation energy is relative to fcc Ce, rhombohedral Bi, distorted δ-Pu (not its usual form, antiferromagnetic in r²SCAN, unlike the real metal) and O₂ molecules.", "The magnetic order is undecided, since an order that lay near or below parallel spins in rougher runs has no final run on this structure.", "A distortion to a lower symmetry strains the crystal by up to 0.9% and shifts atoms by up to 0.05 Å, which is averaged out in the structure that is given. Before that averaging, Pu has 4 O (1 at 2.30, 2 at 2.33 and 1 at 2.36 Å)."]}, "run_times": {"relaxation_and_ground_state": ["The learned potential PET-OMat, first guess at the structure, which DFT may not use (5 atoms): 11 s on 4 vCPUs (Intel Xeon).", "r²SCAN single point, 16 runs (spin-polarised): from 20 s (5 atoms, 200 k-points, light settings) to 1.7 min (10 atoms, 196 k-points, light settings) on 4 vCPUs, summing to 13 min.", "r²SCAN single point, 10 runs (spin-polarised): from 38 s (10 atoms, 288 k-points, light settings) to 16 min (10 atoms, 480 k-points) on 16 vCPUs, summing to 52 min.", "r²SCAN relaxation (5 atoms, 400 k-points, spin-polarised, 7 steps): 4.2 min on 4 vCPUs (Intel Xeon).", "r²SCAN relaxation, 6 runs (spin-polarised): from 2.0 min (5 atoms, 972 k-points, 4 steps) to 8.0 min (10 atoms, 480 k-points, 6 steps) on 16 vCPUs, summing to 29 min.", "r²SCAN relaxation (10 atoms, 432 k-points, spin-polarised, 9 steps): 13 min on 32 vCPUs (AMD EPYC).", "r²SCAN single point with band energies (5 atoms, 960 k-points, bands at 524 k-points, spin-polarised): 88 s on 16 vCPUs (AMD EPYC).", "r²SCAN single point with density of states (5 atoms, 192 k-points, 1,536-point k-mesh for the density of states, spin-polarised): 51 s on 16 vCPUs (Intel Xeon).", "r²SCAN+SOC single point with density of states (5 atoms, 192 k-points, 1,536-point k-mesh for the density of states): 4.5 min on 16 vCPUs (AMD EPYC).", "Together these used 31 vCPU-hours."]}}